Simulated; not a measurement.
{"fragment": "SiCH3", "formula": "SiCH3", "covered_by": "O*, 9 in the cell, or 7.7 a nm²", "face": "CoSi(100)", "about": "Part of a network of reactions for the thermal atomic layer deposition of CoSi on itself. The slab was cut from the crystal at rev-vdW-DF2's lattice (a = 4.419 Å), and is 7.5 Å thick, with its lowest 50% of atoms held and Co and Si outermost. In rev-vdW-DF2 it had the lowest surface energy, by only 1 to 3%, of 29 endings of 6 low-index faces that aren't polar, each in its smallest cell, at chemical potentials midway between those of the film's equilibria with its two neighbouring solids. In rev-vdW-DF2's tests of this slab with Cl, CO and an adatom, a finer k-mesh than the energies' moved an energy of adsorption by up to 0.008 eV (0.5%), a wider cell (where the site was the same) by 0.005 eV (0.3%), and more held layers by 0.01 eV (0.7%), where the percentages are of those energies' mean size. The clean slab has no moment in rev-vdW-DF2, but r²SCAN+rVV10 has a magnetic state that is 20 meV an atom lower, which isn't used.", "method": "Plane-wave PAW DFT in our DFT code. rev-vdW-DF2 made the structures and vibrations, from starts that learned potentials proposed, and r²SCAN+rVV10, optB88-vdW and RPBE are single points on those structures. optB88-vdW is close kin to rev-vdW-DF2, so their agreement shows little. RPBE has no dispersion, so it binds large fragments too weakly, to the slab and to each other. A star marks what is adsorbed. Energies are electronic, with no zero-point energy unless they say so. PET-MAD ran with D3 dispersion. The slab is Co48Si48, with its lowest 48 atoms held, in a cell of 1.17 nm² by 25 Å, with a dipole correction. Its k-mesh is 2×2 shifted for structures and 3×3 for energies, which are extrapolated from a Gaussian smearing of 0.2 eV. Each energy had a search for lower electronic states. rev-vdW-DF2's also tested for a magnet, and the other methods have spin only where it found one. In a bond or a structure the slab's atoms are marked (s) and the layer's (l), and z is from the slab's highest atom under the layer alone. Atoms count as bonded within 1.22 times the sum of their covalent radii plus 0.1 Å, and hollows of different stacking aren't told apart. Wavenumbers are with the slab held still, so by the reduced mass the stretch of a bond to one of its atoms is too low, by up to about half where that atom is much the lighter. The layer is held still too, so the stretch of a heavy atom's bond to one of its light atoms can be several times too low. The layer's copies are spectators, and whatever the equation names is added to them. Every structure has that same count, which stay whole on the slab but are arranged anew, and its energy is taken against the layer alone, as its own search arranged it, which needn't be the lowest way. What is added can squeeze the spectators into the rest of a small cell, which can cost more than on a wide face at this coverage. Only a metal atom that is added, bare or in a complex, may bond to spectators, and not if one of its ligands is their like. Any other bond to one counts as another species, and so as another step. Whether such a layer would form, or last at a process's temperature, isn't tested here.", "the_layer_alone_in_rev-vdW-DF2": {"copies_by_their_bonds": {"O to 1 Co and 2 Si": 6, "O to 2 Co and 1 Si": 2, "O to 1 Co and 1 Si": 1}}, "known_errors": ["Against 9 binding energies of H, O and small molecules on Ru, Rh and Ir, derived from measurements, the mean absolute error was 0.33 eV (29% of the mean size) in rev-vdW-DF2, 0.49 (43%) in r²SCAN+rVV10, 0.33 (29%) in optB88-vdW and 0.29 (25%) in RPBE. In rev-vdW-DF2, all of them were too strong. RPBE's error is mostly that of NH₃ and two alkanes, which it binds too weakly or not at all. In rev-vdW-DF2, 7 differences between them of over 0.2 eV (0.61 on average) were 25% off, and 100% had the right sign. So rev-vdW-DF2 missed our pass mark (0.2 eV and 25%, with differences under 50% off and 85% right in sign). Trends between faces are barely tested. No measured case had a halogen, a precursor or a large ligand, or was on Mo or a compound.", "That check is of clean faces. Among spectators only two values were checked, water's binding among O on Ru and CO's barrier to burning among O on Rh (with 0.44 of a layer, against the measured 0.5), and the mean absolute error was 0.18 eV (20% of the mean size) in rev-vdW-DF2, 0.33 (37%) in r²SCAN+rVV10, 0.18 (21%) in optB88-vdW and 0.27 (30%) in RPBE. These are too few for a pass.", "A lower arrangement may exist. A fragment that is no step's reactant has seldom had such a start.", "Of 161 random states and tops on covered faces, a search twice as long from another seed found one lower by over 0.1 eV for 29 (18%), by 1.12 eV at most, and only a higher one for 25. It found one for 1 of the 2 that had none.", "In 14 random cases with no spin in the narrower cells, VASP's r²SCAN+rVV10 gave the saddles' heights over their two ends within 0.008 eV of this program's on average (1.0% of their mean size), and 0.04 eV at worst."], "search": "The learned potential PET-MAD relaxed 56 starts, and then 32 changes to the lowest. Some were set aside, as it bonded to a spectator (22 starts); it broke up (1 start). Another learned potential relaxed the lowest again. DFT relaxed 4 of the proposed structures.", "reaction": "CH4(g) + SiH4(g) → SiCH3* + 2.5 H2(g)", "its_energy_eV": {"covered": {"rev-vdW-DF2": -0.63, "r²SCAN+rVV10": -0.72, "optB88-vdW": -0.52, "RPBE": 0.0, "range": "0.72 eV, 154% of their mean size (0.20 eV without RPBE)", "signs": "too near zero to tell"}, "clean": {"rev-vdW-DF2": -0.34, "r²SCAN+rVV10": -0.42, "optB88-vdW": -0.18, "RPBE": 0.21}}, "rise_from_the_clean_face_eV": {"rev-vdW-DF2": -0.3, "r²SCAN+rVV10": -0.31, "optB88-vdW": -0.33, "RPBE": -0.21, "range": "0.12 eV, 42% of their mean size (0.03 eV without RPBE)", "signs": "agree"}, "in_rev-vdW-DF2": {"bonded": "Si to 3 Co and 1 Si", "bonded_on_the_clean_face": "Si to 2 Co and 2 Si", "bonds_to_the_slab_Å": {"Si5–Co(s)": [2.21, 2.37, 2.49], "Si5–Si(s)": [2.3]}, "own_bonds_Å": {"C1–H2": 1.1, "C1–H3": 1.1, "C1–H4": 1.1, "C1–Si5": 1.86}, "bader_charge_e": 0.54, "bader_charges_e": {"C1": -0.75, "H2": 0.06, "H3": 0.06, "H4": 0.07, "Si5": 1.09}, "work_function_eV": {"the_layer_alone": 6.08, "with_it": 5.51}, "moment_of_the_cell_μB": {"the_layer_alone": 0.44, "with_it": 1.03}, "wavenumbers_cm-1": "87 93 101 139 259 292 725 739 748 1219 1383 1384 2941 3028 3035", "sum_of_the_atoms_moments_without_their_signs_μB": {"about": "Some moments are opposed, so a change in the cell's moment may be one of their order.", "the_layer_alone": 2.8, "with_it": 1.2}, "to_the_nearest_spectators_Å": ["H4–O(l) 3.50", "Si5–O(l) 3.55", "Si5–O(l) 3.61"], "structure_Å": "C1 0.00 0.00 2.80; H2 1.05 -0.25 3.00; H3 -0.64 -0.55 3.50; H4 -0.16 1.08 2.93; Si5 -0.43 -0.48 1.05; Co(s) 0.08 0.00 -1.04; Si(s) -1.79 -1.78 -0.27; Co(s) -2.42 0.39 -0.16; Co(s) 0.38 -2.38 -0.11; O(l) 1.27 3.96 1.55; O(l) 0.69 -3.84 1.14; O(l) -3.70 1.04 1.06"}, "doubts": ["Some of these results are doubtful; see the notes after them."], "notes_on_the_results": {"doubts": ["SiCH3*, with the layer, moves an atom of the slab by about 1.64 Å, so it doesn't simply lie on the face as that was cut.", "SiCH3* has a moment, but r²SCAN+rVV10 would make the whole slab a magnet. So that method ran without spin, and its energy includes rev-vdW-DF2's change with spin, of -0.02 eV.", "The layer alone has a moment, but r²SCAN+rVV10 would make the whole slab a magnet. So that method ran without spin, and its energy includes rev-vdW-DF2's change with spin, of -0.02 eV."]}, "run_times": ["a search for a fragment's layers with the learned potential PET-MAD (124 atoms): 7,190 s on 16 vCPUs (AMD EPYC).", "anneals by molecular dynamics, and relaxations with a learned potential, and not DFT (105 atoms): 126 s on one shared H100.", "relaxations with a learned potential, and not DFT, 2 runs (105 to 110 atoms): 1 to 2 s each on one shared H100.", "rev-vdW-DF2 relaxation of a slab in our DFT code, 9 runs (105 to 110 atoms): 70 to 364 s each on 16 vCPUs (AMD EPYC, Intel Xeon).", "rev-vdW-DF2 single point on a slab in our DFT code, with a search for lower electronic states, 9 runs (105 to 110 atoms): 41 to 1,983 s each on 16 vCPUs (AMD EPYC, Intel Xeon).", "a search for a fragment's poses with the learned potential PET-MAD (101 atoms): 264 s on 16 vCPUs (AMD EPYC).", "a search for a fragment's poses among spectators with the learned potential PET-MAD (110 atoms): 278 s on 16 vCPUs (AMD EPYC).", "r²SCAN+rVV10 single point on a slab in our DFT code, with a search for lower electronic states, 3 runs (105 to 110 atoms): 173 to 449 s each on 16 vCPUs (AMD EPYC, Intel Xeon).", "optB88-vdW single point on a slab in our DFT code, with a search for lower electronic states, 3 runs (105 to 110 atoms): 868 to 1,341 s each on 32 vCPUs (Intel Xeon).", "RPBE single point on a slab in our DFT code, with a search for lower electronic states, 3 runs (105 to 110 atoms): 844 to 1,037 s each on 32 vCPUs (Intel Xeon).", "rev-vdW-DF2 force constants of an adsorbate by finite differences in our DFT code (110 atoms): 1,805 s on 16 vCPUs (Intel Xeon)."]}